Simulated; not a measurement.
{"formula": "YBiIrO6", "space_group": "P-31c", "property": "lattice thermal conductivity", "of": {"temperature_K": 300}, "method": {"name": "harmonic phonons by finite displacements in r²SCAN", "program": "Our DFT code for the forces and phonopy 4.13 for the interpolation, with our own scripts for the force constants and sums", "known_error": "In our tests of r²SCAN, 11 of 136 crystals with a measured structure had an imaginary mode, and in 7 crystals whose lowest mode was at 20i to 73i cm⁻¹, VASP's lay within 9 cm⁻¹ of it."}, "notes": ["The vibrations are calculated without spin–orbit coupling, which can shift them with such heavy atoms.", "The remaining notes are on the crystal's structure and ground state.", "The ground state's two gaps alone don't show whether spin–orbit coupling has inverted the bands.", "With spin–orbit coupling a gap in r²SCAN is usually too narrow, unless the bands are inverted, so it needn't be nearer the real one than the gap without.", "The magnetic orders were compared without spin–orbit coupling, which is strong on Ir, and can change which is lowest.", "r²SCAN can choose the wrong magnetic order, or give one to a crystal that really has none."], "caution": "Some of these results are doubtful; see the notes after them.", "values": {"conductivity_W_per_m_K": null}, "structure": {"cell": {"a": 5.529, "c": 9.447}, "sites": [["Y", "2c", "1/3", "2/3", 0.25], ["Bi", "2b", 0, 0, 0], ["Ir", "2d", "2/3", "1/3", 0.25], ["O", "12i", 0.0413, 0.3787, 0.6346]], "relaxed_in": "r²SCAN", "starting_structure": "a calculated one from the Alexandria database"}, "ground_state": {"method": "r²SCAN", "program": "our DFT code", "energy_above_hull_meV_per_atom": 85, "magnetic_order": "antiferromagnetic"}, "notes_on_the_results": {"notes": ["No conductivity was calculated, since the Boltzmann equation needs every phonon to be real.", "There are imaginary modes at 2 of the 4 wavevectors that were calculated. The lowest calculated mode is 53i cm⁻¹ at M. It has 40% of its kinetic energy on Bi, 39% on Y and 21% on O. Y moves furthest. So the crystal would distort at 0 K, unless zero-point motion prevents it. Heat can make such a structure stable, which harmonic phonons can't show.", "The remaining notes are on the crystal's structure and ground state.", "Without a U, the gap in r²SCAN of a compound with moments on an open d shell can be several times too narrow."]}, "run_times": {"this_property": ["Our DFT code, r²SCAN single point, 48 runs (spin-polarised): from 41 s (18 atoms, 384 k-points) to 4.9 min (36 atoms, 192 k-points) on 16 vCPUs, summing to 2.1 h.", "Our DFT code, PBEsol+U single point, 12 runs (18 atoms, spin-polarised): from 9 s (32 k-points, light settings) to 34 s (48 k-points) on 4 vCPUs (AMD EPYC), summing to 4.0 min.", "Our DFT code, PBEsol+U single point (18 atoms, 486 k-points, spin-polarised): 22 s on 16 vCPUs (AMD EPYC).", "Our DFT code, PBEsol+U search for the lowest filling of the orbitals, 2 runs (18 atoms, 12 k-points, spin-polarised, light settings): 7 to 11 s each on 4 vCPUs (AMD EPYC).", "Our DFT code, PBEsol+U relaxation, 2 runs (18 atoms, spin-polarised): 14 s (75 k-points, 6 steps) and 14 s (196 k-points, 2 steps) on 16 vCPUs (AMD EPYC).", "Our DFT code, PBEsol+U single point with band energies, 3 runs (18 atoms, 486 k-points, spin-polarised): from 25 s (bands at 15 k-points) to 66 s (bands at 409 k-points) on 16 vCPUs (AMD EPYC), summing to 2.3 min.", "phonopy, phonon spectrum and thermal properties from given force constants (18 atoms): 2 s on 4 vCPUs (AMD EPYC).", "phonopy, phonon density of states from given force constants (18 atoms): 2 s on 4 vCPUs (AMD EPYC).", "Together these used 34 vCPU-hours."]}}